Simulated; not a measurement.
{"formula": "ZnSnAs2", "space_group": "I-42d", "property": "an insulator's optical gap, which is its quasiparticle gap less the exciton's binding", "method": {"name": "G₀W₀ with the Wannier–Mott model, starting from the crystal as relaxed in r²SCAN+rVV10", "program": "dft", "as_run": ["Optical gap by G₀W₀, with the Wannier–Mott model in place of the Bethe–Salpeter equation, in the DFT code, from r²SCAN's states on its structure from r²SCAN+rVV10. Spin–orbit coupling, phonons and the ions' screening are left out."], "by_quantity": ["optical gap: G₀W₀ and the Wannier–Mott model, for the lowest exciton, which may be dark or indirect; with the binding by the Wannier–Mott model"], "in_general": "The lowest singlet exciton's binding energy is taken off G₀W₀'s gap from r²SCAN, which copper can make 1 eV too low. Spin–orbit coupling, phonons and the ions' screening are left out. The result missed 45 measured optical gaps above 3 eV by 0.4 eV on average, against HSE06's 0.8. It was 0.3 eV too high in d⁰ and f⁰ oxides under 5 eV, probably partly because our basis is incomplete, and averaged 0.3 too low above 5 eV. The DFT code calculates the quasiparticle levels and solves the equation. Our own scripts extrapolate both in k-points and basis, subtract the binding from the gap, and use the Wannier–Mott formula for an exciton that is too wide.", "caveats": ["No parameter was fitted to measurement, but r²SCAN is G₀W₀'s usual start here because it came nearest to measured gaps in tests, which may have included this crystal."]}, "notes": ["Optical gap by G₀W₀, with the Wannier–Mott model in place of the Bethe–Salpeter equation, in the DFT code, from r²SCAN's states on its structure from r²SCAN+rVV10. Spin–orbit coupling, phonons and the ions' screening are left out."], "structure": {"cell": {"a": 5.84, "c": 11.715}, "sites": [["Zn", "4a", 0, 0, 0], ["Sn", "4b", 0, 0, 0.5], ["As", "8d", 0.2262, 0.25, 0.125]], "relaxed_in": "r²SCAN+rVV10", "starting_structure": "a measured one from the Crystallography Open Database"}, "values": {"optical_gap_by_G₀W₀_and_the_Wannier–Mott_model_in_eV": "0.68 (with the binding by the Wannier–Mott model)", "energy_of_the_lowest_direct_exciton_by_G₀W₀_and_the_Wannier–Mott_model_in_eV": 0.68, "excess_of_the_least_direct_gap_over_the_band_gap_by_G₀W₀_before_the_exciton_in_eV": 0, "binding_energy_of_the_exciton_that_the_optical_gap_counts_in_eV": "0.0 (by the Wannier–Mott model)", "band_gap_by_G₀W₀_before_the_exciton_in_eV": 0.68, "is_found_to_have_a_dark_or_weak_lowest_exciton_with_no_bright_line_within_0.4_eV_(counted_as_no_if_its_brightness_isn't_calculated)": false}, "notes_on_the_results": {"notes": ["Band gap by G₀W₀: 0.68 eV, direct, at Γ.", "The bands' curvature at r²SCAN's least direct gap suggests an exciton with a radius of 350 Å, too wide for the equation's k-meshes, so the equation wasn't tried. The Wannier–Mott model stands in, with r²SCAN's masses and an electronic permittivity of 13.71 by perturbation theory. It gives a binding energy of 0.00 eV. The exciton's brightness isn't calculated.", "Optical gap: 0.68 eV, with a numerical error of about 0.06 eV.", "Spin–orbit coupling narrows r²SCAN's gap by 0.10 eV, which isn't included."], "on_the_method": {"caveats": ["The bands' curvature at r²SCAN's least direct gap suggests an exciton with a radius of 350 Å, too wide for the equation's k-meshes, so the equation wasn't tried. The Wannier–Mott model stands in, with r²SCAN's masses and an electronic permittivity of 13.71 by perturbation theory. It gives a binding energy of 0.00 eV."], "uncertainty_of_the_calculation": {"optical gap": "0.06 eV"}}}, "run_times": {"this_calculation": ["G₀W₀@r²SCAN quasiparticle energies with their ground state, 4 runs (8 atoms): from 40 s (4 k-points, 510 bands, 100 eV screening cutoff) to 4.9 min (32 k-points, 510 bands, 100 eV screening cutoff) on 4 vCPUs (Intel Xeon), summing to 10 min.", "G₀W₀@r²SCAN quasiparticle energies with their ground state, 2 runs (8 atoms): 6.5 min (75 k-points, 510 bands, 100 eV screening cutoff) and 11 min (4 k-points, 1,974 bands, 260 eV screening cutoff) on 16 vCPUs (Intel Xeon).", "r²SCAN+rVV10 single point with band energies (8 atoms, 147 k-points, bands at 11 k-points): 17 s on 4 vCPUs (Intel Xeon).", "r²SCAN single point, 2 runs (8 atoms): 10 s (75 k-points) and 15 s (200 k-points) on 4 vCPUs (Intel Xeon).", "r²SCAN single point with band energies, 6 runs (8 atoms): from 8 s (147 k-points, bands at 1 k-point) to 28 s (147 k-points, bands at 70 k-points) on 4 vCPUs (Intel Xeon), summing to 94 s.", "r²SCAN DFPT permittivity and Born charges with their ground state (8 atoms, 392 k-points, 10,080-point non-uniform k-mesh for the field's response in a reduced basis): 25 min on 32 vCPUs (AMD EPYC).", "r²SCAN+SOC single point with band energies (8 atoms, 75 k-points, with a search for the band edges over many further k-points): 2.2 min on 16 vCPUs (Intel Xeon).", "r²SCAN+SOC single point with band energies (8 atoms, 75 k-points, bands at 6 k-points): 47 s on 4 vCPUs (Intel Xeon).", "Together these used 20 vCPU-hours."]}}